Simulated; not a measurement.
{"formula": "Rb2Ce2US6", "space_group": "C2/m", "property": "refractive index and optical absorption", "method": {"name": "r²SCAN+rVV10 by independent particles, moved to HSE06's gap, without excitons, local fields, phonons or spin–orbit coupling", "program": "dft", "known_error": "We have no test on magnets, and in our tests on 54 other crystals with direct gaps over 1.2 eV, it missed the refractive index measured below the gap by 3% on average."}, "notes": ["Spin–orbit coupling, which is left out, splits a partly filled f shell, and may change the gap and this spectrum markedly.", "The onsets share the error of HSE06's gap. We have no test on such magnets, and in our tests on four magnetic dioxides of actinides HSE06 missed the measured gap by 0.3 eV on average.", "The remaining notes are on the crystal's structure and ground state.", "r²SCAN leaves the 4f electron of trivalent Ce at the Fermi level, which can make an insulator a metal. A partly filled 4f shell has several states in r²SCAN, and a calculation can end in one that is up to 0.1 eV per atom above the lowest.", "A partly filled 5f shell has several states in r²SCAN, and a calculation can end in one that is up to 0.1 eV per atom above the lowest, with another gap and another ranking of the magnetic orders.", "The ground state's moments on uranium are the spins alone, without the orbital moments that spin–orbit coupling brings. The real moments on uranium, and their order, may be quite different, or they may vanish.", "r²SCAN puts the filled 5f levels of uranium too high and the empty ones too low, so the real gap may be much wider than r²SCAN's.", "r²SCAN+rVV10 can choose the wrong magnetic order, or give one to a crystal that really has none."], "caution": "Some of these results are doubtful; see the notes after them.", "values": {"refractive_index_at_long_wavelengths": 1.98, "electronic_permittivity": 3.94, "refractive_index_at_589_nm": 2.04, "refractive_index_at_589_nm_by_polarisation": {"perpendicular to the ab plane": 1.93, "at 42° from a": 2.1, "at 42° from b": 2.1}, "birefringence_at_long_wavelengths": 0.15, "birefringence_at_589_nm": 0.176, "abbe_number": null, "onset_of_direct_absorption_at_1_per_μm_eV": 2.75, "onset_above_band_gap_eV": 0.03, "onset_of_direct_absorption_at_10_per_μm_eV": 5.12, "direct_absorption_at_589_nm_per_μm": 0, "efficiency_of_an_ideal_solar_cell_0.5_μm_thick_by_direct_absorption_percent": 4.0}, "structure": {"cell": {"a": 7.237, "b": 12.479, "c": 8.059, "beta": 107.66}, "sites": [["Rb", "4g", 0, 0.1701, 0], ["Ce", "4h", 0, 0.3341, 0.5], ["U", "2c", 0, 0, 0.5], ["S", "4i", 0.2511, 0, 0.3091], ["S", "8j", 0.2231, 0.1615, 0.6907]], "relaxed_in": "r²SCAN+rVV10", "starting_structure": "a calculated one from the Alexandria database"}, "ground_state": {"method": "r²SCAN+rVV10", "program": "dft", "energy_above_hull_meV_per_atom": 34, "magnetic_order": "antiferromagnetic", "kind_of_order_is_decided_in_this_method": false}, "notes_on_the_results": {"notes": ["Every transition is moved up by 2.46 eV, which makes the least direct gap 2.74 eV, as in HSE06. That is also its band gap, to within 0.02 eV.", "The transition across r²SCAN+rVV10's least direct gap is forbidden or nearly so: its Kane energy 2|p|²/m is under 0.01 eV. No transition at that point up to 3.0 eV higher has a mean Kane energy of 1 eV.", "Some polarisation reaches 1 per μm at 2.74 eV, but from 3.09 to 3.40 eV none does, and only at 3.65 eV do they all. The first polarisation lies at 36° from b and the last at 27° from c, 76° apart. In between, the strongest absorption falls back to 0.00 per μm, at 3.31 eV.", "Up to 10 eV, the mean ε₂, smoothed by 0.1 eV, has peaks of 0.63 at 4.2 eV, 5.4 at 6.6 eV and 6.1 at 9.3 eV.", "The mean index rises by 0.0513 from 656 to 486 nm, for an Abbe number of 20.3, which doesn't count, since the crystal absorbs at or near those wavelengths.", "The mean indices, the absorption, its onsets and the efficiency are from n and k averaged over the three principal polarisations, whose permittivities are the eigenvalues of the complex tensor. The electronic permittivity is the mean of those eigenvalues in the static limit, and so needn't be the mean index squared.", "Sunlight (AM1.5G) offers 3.7 mA/cm² above the band gap of 2.73 eV, of which a film 500 nm thick on a mirror, with no reflection at its front, absorbs 1.8. With only the radiative loss of a perfect absorber with that gap, a film's efficiency would be 4.0%. That is as uncertain as the absorption near the edge.", "The shift exceeds the gap that it corrects, so the strength of the absorption near the edge is uncertain. Where that absorption is strong, the index is uncertain too, even at long wavelengths. In a magnet one shift for all transitions is crude, and those within an ion's own shell, which colour many such crystals, are missing. Its magnetic order, with its orbitals, has less symmetry than the given structure, and so adds to any difference between polarisations. Domains, or warmth, would average that part out. With uranium, spin–orbit coupling could lower the edge by anything from almost nothing to about 1.2 eV, and no value from this spectrum is corrected for that. If p, d or f levels of uranium form a band edge, spin–orbit coupling mixes them, which can brighten a weak or forbidden transition, though not one that parity forbids, and can shrink the spread between polarisations. r²SCAN+rVV10 misplaces the f levels of Ce and uranium, so the transitions from or to them are unreliable.", "A weaker band lies below the main absorption, and the onset at 1 per μm may be either's.", "The remaining notes are on the crystal's structure and ground state.", "In its magnetic order, a distortion strains the crystal by up to 0.3%, which is averaged out in the structure that is given."]}, "run_times": {"this_property": ["HSE06 single point with band energies, with its SCF unconverged, 2 runs (22 atoms, 18 k-points, bands at 6 k-points, spin-polarised): 2.3 to 3.8 min each on 32 vCPUs (AMD EPYC).", "PBEsol+U single point, with its SCF unconverged (22 atoms, 4 k-points, spin-polarised): 3.0 min on 4 vCPUs (AMD EPYC).", "PBEsol+U single point, 2 runs (22 atoms, 4 k-points, spin-polarised): 16 s to 3.4 min each on 4 vCPUs (AMD EPYC).", "PBEsol+U search for the lowest filling of the orbitals (22 atoms, 4 k-points, spin-polarised, light settings): 3.9 min on 4 vCPUs (AMD EPYC).", "HSE06 single point with band energies (22 atoms, 18 k-points, bands at 6 k-points, spin-polarised): 35 min on 32 vCPUs (Intel Xeon).", "r²SCAN+rVV10 single point with independent-particle optics, with its SCF unconverged, 2 runs (22 atoms, 72 k-points, 192 empty bands, spin-polarised): 4.4 to 19 min each on 16 vCPUs.", "r²SCAN+rVV10 single point with independent-particle optics (22 atoms, 72 k-points, 192 empty bands, k·p interpolation between the k-points, spin-polarised): 75 min on 32 vCPUs (AMD EPYC).", "r²SCAN+rVV10 single point with independent-particle optics (22 atoms, 72 k-points, 1 k-point for the optics, 101 empty bands, spin-polarised): 26 min on 16 vCPUs (Intel Xeon).", "Together these used 76 vCPU-hours."]}}